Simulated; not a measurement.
{"film": "amorphous Ga–Zn oxide (Ga:Zn = 2:1)", "defect": "one added H", "method": "Plane-wave PAW DFT in VASP 6.6.1, with the potentials In_d, Ga_d_GW, Zn, O and H, at 450 eV, in a periodic amorphous cell of about 72 metal atoms, made self-consistent at the one k-point (¼, ¼, ¼). Each run begins with a rough one in PBEsol, which in a charged cell gives a BRMIX warning, as it starts from neutral atoms. Every run is a single point at a structure that r²SCAN relaxed in our DFT code, in a cell that a learned potential had quenched. A defect's structure is a minimum from a search about one site. It needn't be the lowest there, nor its charge the stable one. The cell has one defect for about 100 O, and a uniform background cancels any charge. Its O are matched to the perfect film's by the least movement, which also names any vacant site, and a distance from the defect is from the nearest of that site and its H. r²SCAN and LAK are meta-GGAs, and HSE06 is a screened hybrid. A shift is a core electron's binding energy, as XPS sees it, less its element's mean in the perfect cell. An initial-state shift has no hole, and is that of the depth of r²SCAN's 1s level, for the metals too. A shift with the hole comes from the cost in total energy of taking an electron from one atom's O 1s, In 3d, Ga 2p or Zn 2p shell and out of the cell, while the valence electrons relax, without spin, and the atoms and the other core electrons are held. That cost less the 1s level's depth is set against its mean over eight O, or two atoms of that metal, drawn at random from the perfect cell, and the difference is added to the initial-state shift. A defect's cell is aligned with the perfect one on the levels of the half of the atoms that lie furthest from the defect. The atoms described are any hydroxyl's O, the nearest metal to any H on metal and, where electrons are trapped, the nearby metal or pair of metals whose spheres gain most s electrons in r²SCAN. Beside an H, those must also match the metals that hold the electrons in our DFT code. If that leaves no O or no metal, the most changed one is added, which is that within 4 Å whose 1s level the defect moves most, up or down. In, Ga and Zn count as bonded to O within 2.65, 2.35 and 2.5 Å, and to H within 2.45, 2.2 and 2.25, and H to O within 1.3.", "film's_making": "The film is modelled by 8 cubic, periodic and stoichiometric cells of 168 atoms, with no surface and no hydrogen of their own. A learned potential cooled each from a melt, at 10 K/ps from 1,900 to 700 K, at no pressure. r²SCAN relaxed the cells to zero pressure, though a cube keeps a shear stress of about 1 GPa, and aged them: it put a vacancy (neutral, and +2) or a proton at each O, or a hydride beside each metal atom, relaxed, undid that and relaxed again, and kept any form that was over 0.04 eV lower with no O–O or metal–metal bond. A wider search can still find lower ones. A sputtered or ALD film isn't made so, and its structure may differ.", "known_errors": "An initial-state shift can have the wrong sign beside a defect: in our first 450 or so defects, r²SCAN's hole added 0.4 to 1.0 eV at a hydroxyl, and took 0.3 to 1.0 eV from a metal with trapped electrons, 0.2 ± 0.1 from a hydride's metal and 0.1 ± 0.2 from an O beside a vacancy. Beside a charged defect that was alone, with no free carriers, the shifts would be roughly 0.2 eV higher for each positive charge and lower for each negative one, which can be 100% of them, and that isn't added. The few drawn atoms leave the zero of the shifts with a hole unsure by about 0.04 eV, or 8% of a shift of 0.5 eV. In five defects' cells, a cutoff of 600 eV or four k-points moved r²SCAN's shifts by at most 0.01 eV, or 2% of their mean size. Between gases, such shifts were within about 5% of those of PySCF with all electrons, though each metal had only two or three gases. No larger cell was tried, and no second code has repeated a film.", "lab_check": "Against hydroxyls' measured O 1s shifts in eight crystalline hydroxides and oxyhydroxides, r²SCAN's were 14% (0.16 eV) off on average, mostly too small, which passes our bar of 25%. LAK's and HSE06's were 12% off. In amorphous InGaZnO₄, ZnGa₂O₄ and ZnAl₂O₄, seven separations of O 1s from a metal's line, less the same in that metal's own oxide, were 92% (0.23 eV) off in r²SCAN, which misses that bar, though the sources themselves scatter by 0.1 to 0.3 eV. The shifts of metal–metal bonds in GaSe and InSe had the right sign and were 33% too small, but are too few for a test. No shift at a vacancy or a hydride was checked.", "series": "XPS shifts: added H atoms in amorphous Ga–Zn oxide (Ga:Zn = 2:1)", "cell": {"name": "cell 7, site 112", "atoms_with_no_defect": "Ga48 Zn24 O96", "side_Å": 12.9, "film's_density_g/cm³": 5.08}, "charge": "−1", "hydrogen_is": "a hydroxyl", "atoms_within_4_Å_of_the_defect_or_described_below,_by_their_numbers_in_this_cell,_xyz_in_Å": "H 168: 0.00 0.00 0.00; O 107: -0.14 -0.51 0.83; O 152: -0.42 -0.38 -2.12; O 106: 0.37 2.29 -0.29; Ga 3: -0.60 -2.25 0.38; Ga 41: 0.69 0.25 2.49; O 95: 2.32 0.22 -1.14; O 123: 2.33 0.50 1.45; Ga 8: 2.25 1.83 -0.11; O 126: 0.84 -2.73 -0.71; Zn 51: -0.93 2.63 1.04; Ga 46: 0.41 -1.96 -2.40; Zn 65: 2.96 -1.01 0.22; O 112: -0.57 1.56 2.66; O 94: -2.20 -2.38 -0.50; Ga 43: -1.94 0.16 -2.89; O 138: -2.88 -0.65 1.93; Zn 62: -3.44 -0.87 0.01; O 119: -3.19 0.41 -1.51; Ga 13: -2.35 0.95 2.71; O 86: -2.82 2.14 1.35; O 91: -0.15 -1.01 3.66; O 118: -0.63 -3.28 1.88; Ga 31: 2.49 0.00 -2.93; O 157: 2.57 -2.55 1.47", "about_this_form": ["A wider search in r²SCAN has since found a lower form at this site and charge.", "Its H is bonded as at charge +1, and metals nearby trap the two further electrons. Except in Ga-rich films with no In, such forms nearly always lie over their site's form at +1 in HSE06, even with the Fermi level at the conduction edge."], "atoms": [{"line": "O 1s of atom 107", "is": "a hydroxyl's O", "neighbours_(and_how_many_O_each_metal_has)": "Ga at 1.86 Å (4 O), Ga at 2.00 Å (5 O); H at 0.979 Å", "from_the_defect_Å": 0.98, "in_the_perfect_film": "Ga at 1.84 Å (4 O), Ga at 1.85 Å (4 O), Ga at 2.02 Å (5 O)", "moved_from_there_Å": 0.13, "initial-state_shift_in_r²SCAN_eV": 0.96, "of_which_the_change_from_the_perfect_film_eV": 0.62, "shift_with_the_hole_eV": {"r²SCAN": 1.63, "LAK": 1.75, "HSE06": 1.64}}, {"line": "Ga 2p of atom 8", "is": "a metal with a share of the trapped electrons", "neighbours": "O at 1.91, 1.95 and 2.05 Å; nearest metal Zn at 2.39 Å", "from_the_defect_Å": 2.9, "in_the_perfect_film": "O at 1.81, 1.84, 1.85 and 1.90 Å; nearest metal Zn at 3.11 Å", "moved_from_there_Å": 2.26, "s_electrons_gained_in_r²SCAN": 0.19, "initial-state_shift_in_r²SCAN_eV": -0.12, "of_which_the_change_from_the_perfect_film_eV": -0.52, "shift_with_the_hole_eV": {"r²SCAN": -0.54, "LAK": -0.53, "HSE06": -0.62}}], "other_atoms_within_4_Å": {"columns": "the atom (and its neighbours), its distance from the defect in Å, its initial-state shift in r²SCAN, and the change in that from the perfect film, in eV", "rows": ["O 152 (Ga2, was Ga3) 2.19 -0.62 -1.44", "O 106 (Ga2Zn) 2.34 -0.08 -0.65", "Ga 3 (4 O) 2.36 0.43 0.12", "Ga 41 (5 O) 2.59 0.26 0.42", "O 95 (Ga2Zn) 2.60 -0.17 -0.52", "O 123 (Ga3Zn, was Ga2Zn) 2.80 0.82 0.94", "O 126 (Ga3) 2.94 0.64 -0.04", "Zn 51 (4 O) 2.98 -0.07 0.00", "Ga 46 (4 O) 3.12 -0.20 -0.52", "Zn 65 (4 O) 3.13 0.57 0.20", "O 112 (Ga2Zn) 3.14 -0.27 0.07", "O 94 (Ga2Zn) 3.28 0.33 0.06", "Ga 43 (4 O) 3.49 0.02 -0.47", "O 138 (Ga2Zn) 3.52 -0.01 0.00", "Zn 62 (4 O) 3.55 0.26 -0.01", "O 119 (Ga2Zn) 3.55 0.18 -0.16", "Ga 13 (4 O) 3.71 -0.37 0.06", "O 86 (Ga2Zn) 3.79 -0.11 0.11", "O 91 (Ga3) 3.80 0.57 0.14", "O 118 (Ga2Zn) 3.83 0.56 0.04", "Ga 31 (4 O) 3.84 0.12 -0.20", "O 157 (Ga2Zn) 3.90 0.53 0.34"]}, "initial-state_shifts_in_r²SCAN_of_the_cell's_95_O_other_than_a_hydroxyl's": {"mean_change_from_the_perfect_film_of_the_13_within_4_Å_eV": -0.09, "greatest_eV": {"here": 1.15, "at_the_same_sites_in_the_perfect_film": 1.2}, "number_over_+0.8_eV": {"here": 5, "at_the_same_sites_in_the_perfect_film": 4}}, "rough_addition_to_the_shifts_beside_the_defect_if_it_were_alone,_with_no_background_or_free_carriers,_as_a_point_charge_in_the_film's_calculated_static_permittivity_eV": -0.25, "mean_seconds_for_one_hole_on_16_vCPUs,_with_the_last_two_starting_from_r²SCAN's_orbitals": {"the start in PBEsol": 286, "r²SCAN": 336, "LAK": 380, "HSE06": 3278}, "run_times": ["r²SCAN ground state, with core levels and field gradients, in VASP, 2 runs (168 to 169 atoms): 448 to 568 s each on 16 vCPUs (AMD EPYC, Intel Xeon).", "single points with a core hole in r²SCAN, then LAK, then HSE06, in VASP, 2 runs (169 atoms): 3,223 to 5,339 s each on 16 vCPUs (AMD EPYC).", "LAK ground state, with core levels and field gradients, in VASP (169 atoms): 497 s on 16 vCPUs (Intel Xeon).", "HSE06 ground state, with core levels and field gradients, in VASP (169 atoms): 4,937 s on 16 vCPUs (AMD EPYC)."]}